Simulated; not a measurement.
{"formula": "CaYB", "space_group": "Cmcm", "property": "relaxed structure and formation energy", "method": {"name": "r²SCAN", "program": "dft", "known_error": "On alloys and other crystals with few anions or none in our tests, it missed measured formation enthalpies by 0.05 eV per atom and volumes by 1.5% on average. Its competing phases and elements may have used any of our builds. Put on one zero, their energies agreed within 0.13 meV per atom in nine of ten, but about one magnetic run in fifty ended in another state."}, "notes": ["A learned potential took the relaxation's first steps, and DFT finished it. No distortion of lower symmetry was looked for, except any that an order of spins or orbitals brings, so the crystal may be unstable against one.", "In our tests the cohesive energies of 22 transition metals missed by 0.4 eV per atom on average, and a compound carries its elements' errors in proportion.", "Our list of phases has no other structure of this formula, so none was compared."], "values": {"formation_energy_eV_per_atom": -0.237, "energy_above_hull_meV_per_atom": 77, "cohesive_energy_eV_per_atom": 4.37, "band_gap_eV": 0.0, "states_at_fermi_level_per_eV_per_atom": null, "unenhanced_sommerfeld_coefficient_mJ_per_K2_per_mol_of_atoms": null, "density_g_per_cm3": 3.08, "volume_Å3_per_atom": 25.1, "magnetic_order": "antiferromagnetic", "kind_of_order_is_decided_in_this_method": true, "net_moment_μB_per_formula_unit": 0.0, "dimensions_of_bonding": 3, "is_polar": false, "nearest_neighbours_Å": {"B–B": 1.76, "Y–B": 2.62, "Ca–Ca": 3.29}, "neighbours": {"Ca": "8 Ca (2 at 3.29, 2 at 3.58 and 4 at 4.00 Å) and 4 Y at 4.03 Å", "Y": "6 B (2 at 2.62 and 4 at 2.75 Å), 6 Y (2 at 3.29, 2 at 3.58 and 2 at 3.60 Å) and 4 Ca at 4.03 Å", "B": "2 B at 1.76 Å (139° apart) and 6 Y (2 at 2.62 and 4 at 2.75 Å)"}, "lowest_mixture_of_other_formulas": [{"formula": "YB2", "space_group": "P6/mmm", "share_of_atoms": 0.5, "formation_energy_eV_per_atom": -0.629, "structure_is_from": "the Materials Project"}, {"formula": "Ca", "share_of_atoms": 0.333}, {"formula": "Y", "share_of_atoms": 0.167}], "energy_above_that_mixture_meV_per_atom": 77}, "structure": {"cell": {"a": 3.581, "b": 25.586, "c": 3.286}, "sites": [["Ca", "4c", 0, 0.188, 0.25], ["Y", "4c", 0, 0.4375, 0.25], ["B", "4c", 0, 0.0121, 0.25]], "relaxed_in": "r²SCAN", "before_relaxation": {"source": "a calculated one from the Alexandria database", "space_group": "Cmcm", "cell": {"a": 3.598, "b": 25.379, "c": 3.287}, "sites": [["Ca", "4c", 0, 0.1881, 0.25], ["Y", "4c", 0, 0.4372, 0.25], ["B", "4c", 0, 0.0116, 0.25]]}}, "notes_on_the_results": {"notes": ["The hull is built from a list of measured and predicted phases of these elements, in the same method. Most of those were relaxed by a learned potential and then loosely by DFT, which in a few left the potential's cell as it was. Unlike the crystal, the competing phases and elements weren't searched for opposed orders of spins that no one atom holds, which could lower some of them.", "The formation energy is relative to fcc Ca, hcp Y (ferromagnetic in r²SCAN, unlike the real metal; the moments lower that metal by about 40 meV per Y atom) and α-rhombohedral B.", "Each spin is spread over several atoms or lies between them. The spin density's absolute value adds up to 0.71 μB per formula unit, and the moments within atomic spheres, without their signs, to 0.09. The state that counts as parallel spins has a net moment of 0.12 μB per formula unit, though part of that state's own spin density is opposed, so that its absolute value adds up to 0.23. DFT often gives a metal weak moments that the real one lacks, so this one's may not be real.", "No value is given for the states at the Fermi level or the Sommerfeld coefficient, since the states vary too steeply with energy there for an average to describe them."]}, "run_times": {"relaxation_and_ground_state": ["The learned potential PET-MAD, first guess at the structure, which DFT may not use (6 atoms): 12 s on 4 vCPUs (AMD EPYC).", "r²SCAN single point, 5 runs (6 atoms): from 16 s (196 k-points, light settings) to 2.0 min (196 k-points, spin-polarised, light settings) on 4 vCPUs (Intel Xeon), summing to 4.0 min.", "r²SCAN single point, 4 runs (12 atoms, spin-polarised, light settings): from 8 s (98 k-points) to 13 s (120 k-points) on 16 vCPUs (Intel Xeon), summing to 44 s.", "r²SCAN relaxation, 3 runs (6 atoms, spin-polarised): from 25 s (256 k-points, 6 steps) to 56 s (560 k-points, 5 steps) on 16 vCPUs (Intel Xeon), summing to 1.9 min.", "r²SCAN single point, 23 runs (spin-polarised): from 9 s (6 atoms, 112 k-points, light settings) to 6.7 min (12 atoms, 280 k-points) on 4 vCPUs (Intel Xeon), summing to 39 min.", "r²SCAN relaxation, 2 runs (12 atoms, spin-polarised): 91 s (128 k-points, 6 steps) and 6.3 min (280 k-points, 4 steps) on 4 vCPUs.", "r²SCAN single point with band energies (12 atoms, 280 k-points, bands at 170 k-points, spin-polarised): 5.9 min on 4 vCPUs (Intel Xeon).", "Together these used 4.5 vCPU-hours."]}}